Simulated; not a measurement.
{"formula": "AlRu2O6", "space_group": "P321", "property": "Mössbauer parameters", "of": {"nucleus": "99Ru"}, "method": {"name": "r²SCAN", "program": "dft", "known_error": "In our tests its isomer shifts missed 11 measured ones by 0.06 mm/s on average, of a range of 1.9."}, "notes": ["The parameters are for atoms at rest. Velocities are for the γ ray of 89.4 keV. The coupling is eQVzz, for the excited level's tabulated quadrupole moment Q of +231 mb (Stone, IAEA, INDC(NDS)-0833, 2021). A site's number counts its element's sites in the structure's order.", "The hyperfine field rests on the calculated magnetic order, leaves out its orbital and dipolar parts, which can be as large, and isn't given as a value. In our tests on two oxides, with parallel spins, it was 0.9 and 2.9 times the measured one.", "The isomer shift is against Ru metal, from the density at the nucleus by a straight line that is fitted to the measured shifts of 11 sites. Four of those are complex ions, which we calculated in salts of our own choice. We haven't compared this nucleus's calculated couplings with measured ones.", "The gradients are those of the magnetic state, whose order, uneven filling of the orbitals or slight distortion can give a site a gradient or an asymmetry that the structure's symmetry forbids.", "The gradient at Ru depends on how its open d shell is filled, which spin–orbit coupling, left out here, can change. In our tests on four salts of Fe with nearly degenerate d orbitals, the splittings were mostly 1.6 to 3 times too large.", "Where the asymmetry is near 1, the signs and Vzz's axis say little.", "A range runs over a site's atoms, which the magnetic state makes differ.", "The remaining notes are on the crystal's structure and ground state.", "Without a U, r²SCAN can turn an insulating oxide or halide with moments into a metal.", "r²SCAN can give a metal moments that are too large, or that the real one lacks, and can choose the wrong order."], "caution": "The crystal's structure or ground state is in some doubt; see the notes after the results.", "structure": {"cell": {"a": 8.418, "c": 4.316}, "sites": [["Al", "1a", 0, 0, 0], ["Al", "2d", "1/3", "2/3", 0.4921], ["Ru", "3e", 0.3466, 0, 0], ["Ru", "3f", 0.6806, 0, 0.5], ["O", "6g", 0.1031, 0.2174, 0.2305], ["O", "6g", 0.1169, 0.5702, 0.256], ["O", "6g", 0.2176, 0.4492, 0.7278]], "relaxed_in": "r²SCAN", "starting_structure": "a calculated one from the Alexandria database"}, "values": {"sites": {"Ru1": {"isomer_shift_mm_per_s": {"from": -0.2, "to": -0.15}, "quadrupole_coupling_mm_per_s": {"from": 0.34, "to": 0.8}, "Vzz_1e21_V_per_m2": {"from": 4.3, "to": 10.4}, "asymmetry": {"from": 0.21, "to": 0.68}, "contact_hyperfine_field_T": null}, "Ru2": {"isomer_shift_mm_per_s": {"from": -0.14, "to": -0.08}, "quadrupole_coupling_mm_per_s": {"from": 0.19, "to": 0.54}, "Vzz_1e21_V_per_m2": {"from": 2.49, "to": 6.95}, "asymmetry": {"from": 0.43, "to": 0.94}, "contact_hyperfine_field_T": null}}, "mean_isomer_shift_mm_per_s": -0.14}, "ground_state": {"method": "r²SCAN", "program": "dft", "energy_above_hull_meV_per_atom": 23, "magnetic_order": "antiferromagnetic", "kind_of_order_is_decided_in_this_method": false}, "notes_on_the_results": {"notes": ["At Ru1 the calculation gives a contact hyperfine field of size 33.9 to 36.3 T.", "At Ru2 the calculation gives a contact hyperfine field of size 35.3 to 38.2 T.", "By Löwdin's projections, Ru1's d orbitals hold 6.13 electrons, and dxy + dx²−y² − (dxz + dyz)/2 − dz² is +0.36, with z along the axis of Vzz; Ru2's d orbitals hold 6.12 electrons, and dxy + dx²−y² − (dxz + dyz)/2 − dz² is +0.27, with z along the axis of Vzz. These counts move charge from anions to cations, so they compare only between sites with like neighbours, and to about 0.03 electron. A positive imbalance makes Vzz more positive, but uneven p orbitals, which aren't counted, often outweigh it.", "The remaining notes are on the crystal's structure and ground state.", "The magnetic order is undecided, since the lowest states are too close to rank with confidence.", "In its magnetic order, a distortion strains the crystal by up to 0.7% and shifts atoms by up to 0.02 Å, which is averaged out in the structure that is given.", "The ground state leaves out spin–orbit coupling, which is strong on Ru, and can change or remove the moments, and with them the order and any gap."]}, "run_times": {"this_property": ["r²SCAN single point with electric field gradients, 2 runs (54 atoms, spin-polarised): 1.9 min (112 k-points) and 3.4 min (180 k-points) on 16 vCPUs (AMD EPYC).", "r²SCAN single point (54 atoms, 180 k-points, spin-polarised): 5.1 min on 16 vCPUs (AMD EPYC).", "Together these used 2.8 vCPU-hours."]}}